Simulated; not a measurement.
{"formula": "SrPd4SbAs2", "space_group": "P4/mmm", "property": "optical response and colour of a metal", "method": {"name": "r²SCAN", "program": "dft", "known_error": "In our tests on 21 metals, its reflectance near 633 nm missed the measured one by 4 percentage points in the median, but by 19 to 28 in copper, TiN and AuAl₂, and in an earlier test by 38 in VN."}, "notes": ["The spectrum is that of independent particles, without local fields or spin–orbit coupling. The free electrons' damping isn't calculated, but taken as 0.1 eV. The transitions between bands are smeared by 0.1 eV, and their lifetimes, which would smooth peaks and dips, are left out.", "A reflectance is a flat surface's at normal incidence, and the colour is that of its mirror reflection in daylight. They and ε are means over polarisations. The film is free-standing and has that mean ε, and the sunlight is AM1.5G. The sphere is far smaller than the wavelength, and a value for a range is a mean over photon energy. The dip is the lowest clear local minimum from 390 to 750 nm, and its place is only rough.", "The lowest plasmon is taken as the first energy at which ε₁ rises through zero with an ε₂ under 2, or under 5 if that zero is sharp. The strongest peak of energy loss can lie far higher. Over 8 eV ε₁ often grazes zero, so the plasmon can be many eV wide, and another zero could have counted. Its energy hasn't been tested against measurement."], "values": {"unscreened_plasma_energy_of_free_electrons_eV": 4.84, "least_unscreened_plasma_energy_over_polarisations_eV": 4.41, "polarisation_of_plasmon_and_onset": "across c", "lowest_plasmon_eV": 13.53, "interband_onset_eV": null, "reflectance_percent": {"450 nm": 37, "550 nm": 46, "633 nm": 48, "650 nm": 49}, "permittivity_at_633_nm": {"ε1": -2.4, "ε2": 10}, "dip_in_reflectance": {"wavelength_nm": 570, "reflectance_percent": 44}, "interband_ε2": {"0.5 eV": 49, "0.75 eV": 29, "1 eV": 25, "1.25 eV": 16, "1.5 eV": 12, "2 eV": 9.8, "3 eV": 7.6, "5 eV": 6.3}, "plasmonic_quality_−ε1/ε2_at_633_nm": 0.23, "colour_CIELAB": {"L*": 73, "a*": -4, "b*": 9, "C*": 10}, "sunlight_absorbed_by_an_opaque_piece_percent": 43, "daylight_through_a_10_nm_film_percent": 40, "width_of_hyperbolic_range_eV": 0.0, "absorption_of_a_small_sphere_in_water_um2_per_um3": {"400 to 700 nm": 25, "700 to 1350 nm": 8.7}, "mean_interband_ε2_from_800_to_2500_nm": 24}, "structure": {"cell": {"a": 4.41, "c": 8.111}, "sites": [["Sr", "1a", 0, 0, 0], ["Pd", "4i", 0, 0.5, 0.3113], ["Sb", "1b", 0, 0, 0.5], ["As", "2h", 0.5, 0.5, 0.1562]], "relaxed_in": "r²SCAN", "starting_structure": "a calculated one from the Alexandria database"}, "ground_state": {"method": "r²SCAN", "program": "dft", "energy_above_hull_meV_per_atom": 30, "magnetic_order": "none"}, "notes_on_the_results": {"notes": ["The free electrons' plasma energy is 4.84 eV (5.0 across c and 4.4 along c). The plasmon is given for light polarised across c, where the crystal conducts best. That polarisation's ε₁ first rises through zero at 2.08 eV, but with an ε₂ of 9.1 that is too damped to count as a plasmon. The lowest zero that is sharp, or has little loss, is the plasmon at 13.53 eV.", "For light polarised across c, the ε₂ of the transitions between bands is already over 1 at 0.3 eV, the lowest energy that is looked at, so no onset is given. A clear window, in which it stays under 1 just above the plasmon, is looked for only where the plasmon lies under 5 eV.", "At 633 nm, depending on the polarisation, it reflects 45% across c and 54% along c, a contrast of 8 points by the unrounded values.", "The absorption of a small sphere of it in water has no strong, clear peak between 0.5 and 5 eV, but rises to 52 μm² per μm³ by 5 eV. The sphere's plasmon needs ε₁ near −3.5 and a small ε₂.", "From 2.52 eV to 3.06 eV, ε₁ is negative for one polarisation and positive for another, and that is the widest of several such stretches. But to count as hyperbolic it has to be larger in size than ε₂ in both, and no such range is 0.05 eV wide. Within that stretch it comes nearest at 2.83 eV, where ε is 3.2 + 7.4i across c and −2.8 + 6.2i along c."]}, "run_times": {"this_property": ["r²SCAN single point with independent-particle optics (8 atoms, 384 k-points, 192-point k-mesh for the optics, 137 bands, k·p interpolation between the k-points): 71 s on 4 vCPUs (AMD EPYC)."]}}